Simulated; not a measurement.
{"formula": "Zr2NiAs2", "space_group": "P6_3/mmc", "property": "surface energy and work function", "of": {"face": "(0 0 0 1)", "terminations": ["Zr, with As at 1.49 Å beneath it as cut", "NiAs, with Zr at 1.83 Å beneath it as cut"]}, "method": {"name": "r²SCAN on a slab", "program": "dft", "known_error": "In our r²SCAN tests, work functions were 0.2 eV too low on average and up to 0.7 (37 faces of 16 crystals), and five elements' mean surface energies within 21% of measurement; compounds' are untested."}, "notes": ["The slab has no spin, so any moment that Ni would take up at the face is left out.", "The surface stress is rough: in our test on one face of a metal, it went from 0.8 to 1.9 N/m with the mesh and the thickness.", "The cut breaks 22.7 Zr–As (2.90 Å), 22.7 Zr–Ni (2.90 Å) and 7.6 Zr–Zr (3.65 Å) bonds per nm², for the two new faces together.", "The slab's two sides differ, so its energy and stress are their means, and any pair of numbers is in the order of the terminations.", "The slab is bare and stoichiometric. A learned potential (PET-OMat) chose its cut and starting positions, from which r²SCAN relaxed it, with its middle held. A reconstruction may have been missed, and no other thickness was tried."], "structure": {"cell": {"a": 3.906, "c": 13.258}, "sites": [["Zr", "4f", "1/3", "2/3", 0.6122], ["Ni", "2b", 0, 0, 0.25], ["As", "2a", 0, 0, 0], ["As", "2c", "1/3", "2/3", 0.25]], "relaxed_in": "r²SCAN", "starting_structure": "a calculated one from the Materials Project", "slab": {"atoms": 10, "thickness_A": 13.3, "surface_cell": {"a": 3.91, "b": 3.91, "gamma": 120.0}}}, "values": {"mean_surface_energy_J_per_m2": 2.11, "work_function_eV": [3.99, 5.53], "mean_tensile_surface_stress_averaged_over_directions_N_per_m": -0.1, "outer_atoms_move_out_from_slab_middle_A": [{"Zr": -0.13}, {"Ni": -0.44, "As": 0.06}]}, "ground_state": {"method": "r²SCAN", "program": "dft", "energy_above_hull_meV_per_atom": 0, "magnetic_order": "none"}, "notes_on_the_results": {"notes": ["Another cut of this face gives 2.03 J/m², as the mean of its two sides.", "Another cut of this face gives 1.89 J/m²."]}, "run_times": {"this_property": ["The learned potential PET-OMat, first guess at the structure, which DFT may not use (10 atoms): 13 s on 4 vCPUs (AMD EPYC).", "The learned potential PET-OMat, screening and relaxations of candidate slabs, 3 runs (at most 112 atoms): from 31 s (1 face) to 3.2 min (14 faces) on 16 vCPUs, summing to 5.2 min.", "r²SCAN relaxation in a fixed cell, 5 runs (cell with vacuum): from 12 s (10 atoms, 100 k-points, 5 steps) to 3.2 min (50 atoms, 20 k-points, 8 steps) on 16 vCPUs (AMD EPYC), summing to 6.4 min.", "r²SCAN single point, 6 runs: from 27 s (20 atoms, 112 k-points, cell with vacuum) to 80 s (10 atoms, 1,176 k-points) on 16 vCPUs (AMD EPYC), summing to 5.2 min.", "r²SCAN single point, 3 runs (10 atoms): from 24 s (980 k-points) to 96 s (1,400 k-points) on 4 vCPUs (AMD EPYC), summing to 2.6 min.", "Together these used 4.7 vCPU-hours.", "These runs were for 5 cuts of its faces together."]}}